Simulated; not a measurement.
{"series": "Capture at the levels of P_Si–H_i in β-Si₃N₄", "what_changes": "the charge", "about": "These values are gathered from the members' own records, and the series may have further members that aren't given here. A pair of members is compared in the methods that have both. The methods disagree on it if two put it in opposite orders, each by more than any stated margin, and it's otherwise too close to tell if one is within that margin. Signs are counted likewise. A percentage is null where the mean size is within the margin. Agreement between methods doesn't show that they're right.", "quantities": [{"quantity": "the level above the valence band, in eV", "methods_and_checks": ["DFT, in supercells of 120 to 224 sites, with the screened hybrid HSE06, r²SCAN with 1/ε∞ of exact exchange (DD-r²SCAN), the middle-range hybrid HISS and plain r²SCAN. Each has its own band edges and its own curves, along the line between the two charges' minima. A small v is a vacancy. HSE06's levels passed their lab check, missing 55 measured ones, mostly in Si, Ge and GaN, by 0.13 eV on average (10% of the gap), while HISS's and r²SCAN's failed it. HSE06's differences within a host missed by 0.14 eV, nearly their own mean size, its only three in oxides were about 0.4 eV too shallow, and no gate oxide or silicon nitride was checked."], "members": [{"member": "(+1/0)", "note": "+1 is never the stable charge. Its own record has further notes. In P_Si–H_i(+1), P has left its site. In P_Si–H_i(0), P has left its site.", "HSE06": 1.25, "DD-r²SCAN": 1.89, "HISS": 1.81, "r²SCAN": 0.69}, {"member": "(0/-1)", "note": "-1 is never the stable charge. Its own record has further notes. In P_Si–H_i(0), P has left its site. In P_Si–H_i(-1), P has left its site.", "HSE06": 4.49, "DD-r²SCAN": 4.99, "HISS": 5.06, "r²SCAN": 3.76}, {"member": "(-1/-2)", "note": "-1 is never the stable charge. Its own record has further notes. In P_Si–H_i(-1), P has left its site. In P_Si–H_i(-2), P has left its site.", "HSE06": 4.12, "DD-r²SCAN": 4.76, "HISS": 4.72, "r²SCAN": 3.52}], "agreement": {"margin": 0.03, "all methods": {"on_each_member's_sign": {"agree": 3, "disagree": 0}, "on_each_pair's_order": {"agree": 3, "disagree": 0}}, "DD-r²SCAN against HSE06": {"on_each_member's_sign": {"agree": 3, "disagree": 0}, "on_each_pair's_order": {"agree": 3, "disagree": 0}, "mean_difference": 0.593, "mean_absolute_difference_as_percent_of_the_mean_size": 18.1, "mean_absolute_difference_in_changes_between_members_as_percent_of_their_mean_size": 4.3}, "HISS against HSE06": {"on_each_member's_sign": {"agree": 3, "disagree": 0}, "on_each_pair's_order": {"agree": 3, "disagree": 0}, "mean_difference": 0.577, "mean_absolute_difference_as_percent_of_the_mean_size": 17.5, "mean_absolute_difference_in_changes_between_members_as_percent_of_their_mean_size": 1.2}, "r²SCAN against HSE06": {"on_each_member's_sign": {"agree": 3, "disagree": 0}, "on_each_pair's_order": {"agree": 3, "disagree": 0}, "mean_difference": -0.63, "mean_absolute_difference_as_percent_of_the_mean_size": 19.2, "mean_absolute_difference_in_changes_between_members_as_percent_of_their_mean_size": 5.2}}}, {"quantity": "the mean of the two charges' relaxation energies, in eV", "methods_and_checks": ["DFT, in supercells of 120 to 224 sites, with the screened hybrid HSE06, r²SCAN with 1/ε∞ of exact exchange (DD-r²SCAN), the middle-range hybrid HISS and plain r²SCAN. Each has its own band edges and its own curves, along the line between the two charges' minima. A small v is a vacancy. These missed their lab check: 20 in HSE06, mostly in GaN, were too large by 0.17 eV on average (53% of their mean), as an offset and not a factor, though changes within a host were good to 28%."], "members": [{"member": "(+1/0)", "note": "+1 is never the stable charge. Its own record has further notes. In P_Si–H_i(+1), P has left its site. In P_Si–H_i(0), P has left its site. r²SCAN's rests on an extended curve.", "HSE06": 1.25, "DD-r²SCAN": 1.34, "HISS": 1.38, "r²SCAN": 1.18}, {"member": "(0/-1)", "note": "-1 is never the stable charge. Its own record has further notes. In P_Si–H_i(0), P has left its site. In P_Si–H_i(-1), P has left its site. HSE06's, HISS's and r²SCAN's rest on an extended curve.", "HSE06": 1.89, "HISS": 2.15, "r²SCAN": 1.81}, {"member": "(-1/-2)", "note": "-1 is never the stable charge. Its own record has further notes. In P_Si–H_i(-1), P has left its site. In P_Si–H_i(-2), P has left its site.", "HSE06": 1.26, "DD-r²SCAN": 1.3, "HISS": 1.33, "r²SCAN": 1.22}]}, {"quantity": "the classical barrier to capturing an electron, in eV, where the level is in the gap and the curves give one under 2.5", "methods_and_checks": ["DFT, in supercells of 120 to 224 sites, with the screened hybrid HSE06, r²SCAN with 1/ε∞ of exact exchange (DD-r²SCAN), the middle-range hybrid HISS and plain r²SCAN. Each has its own band edges and its own curves, along the line between the two charges' minima. A small v is a vacancy. These missed their lab check: half of 16 in HSE06 were 0.12 to 2.3 eV where the measured activation energy is under 0.09, so a high one doesn't show that the real capture is slow."], "members": [{"member": "(+1/0)", "note": "+1 is never the stable charge. Its own record has further notes. In P_Si–H_i(+1), P has left its site. In P_Si–H_i(0), P has left its site. HSE06's is over 2.5."}, {"member": "(0/-1)", "note": "-1 is never the stable charge. Its own record has further notes. In P_Si–H_i(0), P has left its site. In P_Si–H_i(-1), P has left its site. HSE06's, DD-r²SCAN's, HISS's and r²SCAN's rest on an extended curve.", "HSE06": 0.05, "DD-r²SCAN": 0.0, "HISS": 0.04, "r²SCAN": 0.05}, {"member": "(-1/-2)", "note": "-1 is never the stable charge. Its own record has further notes. In P_Si–H_i(-1), P has left its site. In P_Si–H_i(-2), P has left its site.", "HSE06": 0.05, "r²SCAN": 0.02}]}, {"quantity": "the classical barrier to capturing a hole, in eV, where the level is in the gap and the curves give one under 2.5", "methods_and_checks": ["DFT, in supercells of 120 to 224 sites, with the screened hybrid HSE06, r²SCAN with 1/ε∞ of exact exchange (DD-r²SCAN), the middle-range hybrid HISS and plain r²SCAN. Each has its own band edges and its own curves, along the line between the two charges' minima. A small v is a vacancy. These missed their lab check: half of 16 in HSE06 were 0.12 to 2.3 eV where the measured activation energy is under 0.09, so a high one doesn't show that the real capture is slow."], "members": [{"member": "(+1/0)", "note": "+1 is never the stable charge. Its own record has further notes. In P_Si–H_i(+1), P has left its site. In P_Si–H_i(0), P has left its site. HSE06's and r²SCAN's rest on an extended curve.", "HSE06": 0.01, "r²SCAN": 0.04}, {"member": "(0/-1)", "note": "-1 is never the stable charge. Its own record has further notes. In P_Si–H_i(0), P has left its site. In P_Si–H_i(-1), P has left its site."}, {"member": "(-1/-2)", "note": "-1 is never the stable charge. Its own record has further notes. In P_Si–H_i(-1), P has left its site. In P_Si–H_i(-2), P has left its site. HSE06's is over 2.5. r²SCAN's rests on an extended curve."}]}]}